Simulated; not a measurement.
{"formula": "AlP3O9", "space_group": "Cc", "property": "relaxed structure and formation energy", "method": {"name": "r²SCAN", "program": "dft", "known_error": "On oxides and halides in our tests, it missed measured formation enthalpies by 0.07 eV per atom and volumes by 1% on average. Its competing phases and elements may have used any of our builds. Put on one zero, their energies agreed within 0.13 meV per atom in nine of ten, but about one magnetic run in fifty ended in another state."}, "notes": ["A learned potential took the relaxation's first steps, and DFT finished it. No distortion of lower symmetry was looked for, except any that an order of spins or orbitals brings, so the crystal may be unstable against one.", "The hull is built from a list of measured and predicted phases of these elements, in the same method. Most of those were relaxed by a learned potential and then loosely by DFT, which in a few left the potential's cell as it was.", "A label such as Al1 counts that element's sites, in the structure's order.", "The formation energy is relative to fcc Al, black P (measured enthalpies usually start from red P or else from white P, which lies higher) and O₂ molecules.", "The gap in r²SCAN is typically 20 to 30% too narrow, by our tests."], "structure": {"cell": {"a": 12.892, "b": 18.735, "c": 9.248, "beta": 126.73}, "sites": [["Al", "4a", 0, 0.0795, 0], ["Al", "4a", 0.0022, 0.4117, 0.004], ["Al", "4a", 0.4812, 0.2552, 0.9687], ["P", "4a", 0.1234, 0.196, 0.3023], ["P", "4a", 0.1254, 0.1359, 0.8094], ["P", "4a", 0.1415, 0.4723, 0.8372], ["P", "4a", 0.2259, 0.3509, 0.7123], ["P", "4a", 0.2511, 0.318, 0.2539], ["P", "4a", 0.2647, 0.0157, 0.7721], ["P", "4a", 0.3521, 0.1371, 0.6578], ["P", "4a", 0.3562, 0.1988, 0.1568], ["P", "4a", 0.3694, 0.4686, 0.6824], ["O", "4a", 0.0119, 0.2121, 0.3057], ["O", "4a", 0.0243, 0.1094, 0.8266], ["O", "4a", 0.045, 0.4638, 0.8745], ["O", "4a", 0.0826, 0.171, 0.6379], ["O", "4a", 0.0917, 0.162, 0.1346], ["O", "4a", 0.1198, 0.4694, 0.2133], ["O", "4a", 0.1276, 0.3034, 0.5641], ["O", "4a", 0.1321, 0.3438, 0.0798], ["O", "4a", 0.1523, 0.0234, 0.1179], ["O", "4a", 0.1517, 0.3984, 0.7646], ["O", "4a", 0.213, 0.264, 0.3488], ["O", "4a", 0.2174, 0.1454, 0.467], ["O", "4a", 0.2179, 0.1889, 0.9703], ["O", "4a", 0.2223, 0.0728, 0.8537], ["O", "4a", 0.2699, 0.4048, 0.6249], ["O", "4a", 0.2819, 0.4764, 0.0237], ["O", "4a", 0.3321, 0.0593, 0.7029], ["O", "4a", 0.3347, 0.2731, 0.2146], ["O", "4a", 0.3406, 0.3182, 0.8782], ["O", "4a", 0.3416, 0.3714, 0.3898], ["O", "4a", 0.3652, 0.1879, 0.7912], ["O", "4a", 0.3684, 0.0256, 0.4318], ["O", "4a", 0.383, 0.1433, 0.2895], ["O", "4a", 0.4063, 0.4992, 0.8558], ["O", "4a", 0.4558, 0.2111, 0.1267], ["O", "4a", 0.4583, 0.1373, 0.6376], ["O", "4a", 0.4784, 0.4473, 0.6771]], "relaxed_in": "r²SCAN", "before_relaxation": {"source": "a measured one from the Crystallography Open Database", "space_group": "Cc", "cell": {"a": 12.872, "b": 18.687, "c": 9.222, "beta": 126.77}, "sites": [["Al", "4a", 0, 0.0798, 0], ["Al", "4a", 0.002, 0.4122, 0.003], ["Al", "4a", 0.4814, 0.2548, 0.9685], ["P", "4a", 0.1236, 0.1969, 0.3019], ["P", "4a", 0.1257, 0.1354, 0.8089], ["P", "4a", 0.142, 0.4724, 0.8373], ["P", "4a", 0.2264, 0.3514, 0.7137], ["P", "4a", 0.2507, 0.3183, 0.2531], ["P", "4a", 0.2635, 0.0152, 0.7699], ["P", "4a", 0.352, 0.1365, 0.657], ["P", "4a", 0.3564, 0.1986, 0.1572], ["P", "4a", 0.3703, 0.469, 0.6828], ["O", "4a", 0.0126, 0.213, 0.3063], ["O", "4a", 0.0242, 0.1092, 0.8256], ["O", "4a", 0.0448, 0.4647, 0.8733], ["O", "4a", 0.0832, 0.1705, 0.6372], ["O", "4a", 0.0911, 0.1632, 0.1338], ["O", "4a", 0.1209, 0.4695, 0.2152], ["O", "4a", 0.1281, 0.3041, 0.5642], ["O", "4a", 0.1312, 0.343, 0.0776], ["O", "4a", 0.1527, 0.0245, 0.1176], ["O", "4a", 0.1531, 0.3985, 0.7668], ["O", "4a", 0.2104, 0.266, 0.3481], ["O", "4a", 0.2191, 0.146, 0.4656], ["O", "4a", 0.2193, 0.189, 0.9698], ["O", "4a", 0.2197, 0.0715, 0.8519], ["O", "4a", 0.2703, 0.4055, 0.6273], ["O", "4a", 0.2831, 0.4776, 0.0223], ["O", "4a", 0.3287, 0.0589, 0.6977], ["O", "4a", 0.3323, 0.273, 0.2123], ["O", "4a", 0.3414, 0.3176, 0.8788], ["O", "4a", 0.3422, 0.3714, 0.3902], ["O", "4a", 0.3661, 0.1874, 0.7925], ["O", "4a", 0.3676, 0.0255, 0.4293], ["O", "4a", 0.3835, 0.1438, 0.2917], ["O", "4a", 0.4078, 0.4997, 0.8567], ["O", "4a", 0.4572, 0.2123, 0.1292], ["O", "4a", 0.4584, 0.1363, 0.6384], ["O", "4a", 0.4804, 0.4476, 0.6781]]}}, "values": {"formation_energy_eV_per_atom": -2.549, "energy_above_hull_meV_per_atom": 0, "cohesive_energy_eV_per_atom": 5.57, "band_gap_eV": 6.76, "gap_is_direct": false, "least_direct_gap_eV": 6.78, "density_g_per_cm3": 2.94, "volume_Å3_per_atom": 11.48, "magnetic_order": "none", "dimensions_of_bonding": 3, "is_polar": true, "nearest_neighbours_Å": {"P–O": 1.48, "Al–O": 1.85}, "neighbours": {"Al1, Al2 and Al3": "6 O at 1.85 to 1.93 Å [AlO₆ octahedron, angles 85 to 94°]", "P1, P2, P3, P4, P5, P6, P7, P8 and P9": "4 O at 1.48 to 1.60 Å", "O1, O2, O3, O4, O5, O6, O7, O8, O9, O19, O20, O21, O22, O23, O24, O25, O26 and O27": "1 P at 1.48 to 1.49 Å and 1 Al at 1.85 to 1.93 Å (P–O–Al 135 to 155°)", "O10, O11, O12, O13, O14, O15, O16, O17 and O18": "2 P at 1.57 to 1.60 Å (139 to 148° apart)"}, "lowest_mixture_of_other_formulas": [{"formula": "P2O5", "space_group": "Pnma", "share_of_atoms": 0.538, "formation_energy_eV_per_atom": -2.118, "structure_is_from": "the Materials Project"}, {"formula": "AlPO4", "space_group": "P3_221", "share_of_atoms": 0.462, "formation_energy_eV_per_atom": -2.86, "structure_is_from": "the Materials Project"}], "energy_above_that_mixture_meV_per_atom": -89}, "measured": ["Measured at an unlisted temperature: a = 12.872 Å, b = 18.687 Å, c = 9.222 Å and β = 126.77° (Acta Crystallographica B 32, 2423, 1976; COD 2106619). The relaxed volume is 0.8% larger. In the measured cell, the relaxed fractional coordinates put every atom within 0.05 Å of its measured place.", "Measured: density 2.9 g/cm³ (monoclinic, single crystal, direct density measurement).", "Measured: volume 11.39 Å³/atom (diffraction)."], "notes_on_the_results": {"notes": ["Through its 6 O, each Al shares corners with 6 P. Through its 4 O, each P shares corners with 2 Al and 2 P (P–O–P 139 to 148°).", "Another structure of this formula, a measured one (COD 2225399) in space group P2_1/c, lies 5 meV per atom below the crystal, which counts as a tie, and its volume is about 23% larger.", "The relaxed crystal is itself among the listed phases, one from the Materials Project, and the Materials Project or the COD lists a sample in its space group.", "No moments survive from a start with parallel spins.", "The band gap is indirect, from a point near k = (0.11, 0.14, −0.34) to Γ. At their nearest, the two edges' k-points lie 0.26 Å⁻¹ apart. The least direct gap lies at Γ. Here k is in the reciprocal axes of the conventional cell."]}, "run_times": {"relaxation_and_ground_state": ["The learned potential PET-MAD, first guess at the structure, which DFT may not use (78 atoms): 31 s on 4 vCPUs (Intel Xeon).", "r²SCAN single point, 2 runs (78 atoms): 22 s (12 k-points, spin-polarised) and 42 s (48 k-points) on 16 vCPUs (AMD EPYC).", "r²SCAN relaxation (78 atoms, 12 k-points, 5 steps): 47 s on 4 vCPUs (AMD EPYC 9R45).", "r²SCAN single point with band energies (78 atoms, 12 k-points, bands at 49 k-points): 87 s on 16 vCPUs (AMD EPYC).", "r²SCAN single point with band energies (78 atoms, 12 k-points, bands at 23 k-points): 4 s on one H100 GPU.", "Together these used 45 vCPU-minutes and 4 s of an H100."]}}